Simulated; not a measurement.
{"formula": "RhPt2Cu", "space_group": "Cmmm", "property": "plasma frequency and Fermi velocity", "method": {"name": "r²SCAN", "program": "The DFT code and BoltzTraP2 26.3.1", "known_error": "In our tests on 28 metals, its plasma frequencies missed the measured ones by 13% in the median and were mostly too high, most of all in the magnets Fe and FeSn, at 1.7 and 2.6 times the measured."}, "notes": ["BoltzTraP2 interpolated the bands from 4068 irreducible k-points. The sums over the Fermi surface are at 300 K, without spin–orbit coupling. The plasma frequency is Drude's, unscreened. All electrons are taken to have one mean free path λ, which isn't calculated. Correlations that make electrons heavier are left out."], "structure": {"cell": {"a": 5.411, "b": 7.669, "c": 2.706}, "sites": [["Rh", "2a", 0, 0, 0], ["Pt", "4f", 0.25, 0.25, 0.5], ["Cu", "2b", 0.5, 0, 0]], "relaxed_in": "r²SCAN", "starting_structure": "a calculated one from the Alexandria database"}, "values": {"plasma_frequency_eV": 7.36, "rms_fermi_velocity_1e5_m_per_s": 6.04, "resistivity_times_mean_free_path_1e-16_ohm_m2": 5.74, "lowest_plasma_frequency_eV": 6.81, "highest_plasma_frequency_eV": 8.13, "resistivity_times_mean_free_path_along_best_axis_1e-16_ohm_m2": 4.85, "resistivity_times_mean_free_path_along_worst_axis_1e-16_ohm_m2": 6.78}, "ground_state": {"method": "r²SCAN", "program": "dft", "energy_above_hull_meV_per_atom": 0, "magnetic_order": "none"}, "notes_on_the_results": {"notes": ["The plasma frequency is 8.13 eV along c, 7.08 along a and 6.81 along b, with a root mean square of 7.36. On their own k-mesh, these sums have 0.80 states per eV and atom at the Fermi level.", "The resistivity times λ is 4.85 × 10⁻¹⁶ Ω m² along c, 5.93 along a and 6.78 along b, with a harmonic mean of 5.74."]}, "run_times": {"this_property": ["r²SCAN single point with band energies, 5 runs (4 atoms, 768 k-points): from 10 s (bands at 230 k-points) to 21 s (bands at 553 k-points) on 4 vCPUs (AMD EPYC), summing to 69 s.", "r²SCAN single point with band energies, 4 runs (4 atoms, 768 k-points): from 9 s to 13 s (both of those: bands at 1,356 k-points) on 16 vCPUs (AMD EPYC), summing to 42 s.", "BoltzTraP2, band interpolation and Boltzmann transport, 3 runs (4 atoms): from 15 s (10 bands, 230 irreducible k-points) to 31 s (11 bands, 1,458 irreducible k-points) on 4 vCPUs (Intel Xeon), summing to 65 s.", "BoltzTraP2, band interpolation and Boltzmann transport (4 atoms, 11 bands, 4,068 irreducible k-points): 73 s on 32 vCPUs (Intel Xeon).", "Together these used 59 vCPU-minutes."]}}